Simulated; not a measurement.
{"formula": "YPO4", "space_group": "P2_1/c", "property": "spin–orbit splittings at the band edges", "method": {"name": "r²SCAN with spin–orbit coupling", "program": "dft", "known_error": "In our tests on 11 semiconductors with no atom heavier than tellurium, r²SCAN's split-off energies were typically 5% under the measured ones (in Carrier and Wei, arXiv:cond-mat/0403409), while its gaps are usually too narrow, and its spin splittings have had only one test against measurement (Sakano et al., arXiv:1205.3005)."}, "notes": ["The bands, and so the gap, were made self-consistent with spin–orbit coupling, with no atom moved.", "The crystal has an inversion, which with time reversal keeps every level twofold, so no band's spins are split.", "Coordinates of k are in the reciprocal axes of the conventional cell.", "The remaining notes are on the crystal's structure and ground state.", "The gap in r²SCAN is typically 20 to 30% too narrow, by our tests."], "values": {"r²SCAN_gap_without_the_coupling_eV": 6.4, "r²SCAN_gap_with_the_coupling_eV": 6.4, "valence_top_at": "zone-boundary point k = (0.5, 0, 0)", "conduction_bottom_at": "Γ", "valence_spin_splitting_meV": 0, "valence_spin_splitting_coefficient_α_eV_Å": 0, "conduction_spin_splitting_meV": 0, "conduction_spin_splitting_coefficient_α_eV_Å": 0}, "measured": ["Measured on YPO4 (I41/amd): band gap 8.1 eV.", "Measured on YPO4 (I41/amd): optical gap 8.55 eV (powder, 7 K, exciton peak in VUV luminescence excitation spectrum)."], "structure": {"cell": {"a": 6.292, "b": 6.777, "c": 7.912, "beta": 126.18}, "sites": [["Y", "4e", 0.1887, 0.1522, 0.2816], ["P", "4e", 0.311, 0.6603, 0.1981], ["O", "4e", 0.1208, 0.6616, 0.6144], ["O", "4e", 0.1807, -0.0014, 0.7475], ["O", "4e", 0.3447, 0.5993, 0.028], ["O", "4e", 0.4054, 0.2085, 0.1178]], "relaxed_in": "r²SCAN", "starting_structure": "a calculated one from the Materials Cloud three-dimensional crystals database, as copied in the data set Massive Atomic Diversity"}, "ground_state": {"method": "r²SCAN", "program": "dft", "energy_above_hull_meV_per_atom": 38, "magnetic_order": "none"}, "notes_on_the_results": {"notes": ["Without the coupling, neither edge is a threefold level that lies clear of the other bands, so no split-off energy is given.", "The remaining notes are on the crystal's structure and ground state.", "The crystal lies 38 meV per atom above another structure of this formula, a measured one (COD 1530427) in space group I4_1/amd."]}, "run_times": {"this_property": ["r²SCAN+SOC single point with band energies (24 atoms, 36 k-points, with a search for the band edges over many further k-points): 16 s on 16 vCPUs (AMD EPYC)."]}}